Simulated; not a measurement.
{"formula": "CrO2", "space_group": "P4_2/mnm", "property": "phonon-limited electrical resistivity", "method": {"name": "Harmonic phonons and their coupling to each spin's electrons by linear response in PBEsol, without spin–orbit coupling, and then the Boltzmann equation with the spins held in the ground state's order, whose result our own script scales to the converged plasma energies", "program": "dft", "known_error": "It leaves out magnons and disorder of the spins, and in our tests it gave 0.24 to 0.79 times the measured resistivities of seven magnets that are ordered at 300 K, and Fe's current a polarisation of 21%, against 77% measured in a film (arXiv:2412.20531)."}, "notes": ["The mesh of phonons stands for a supercell 12 Å wide.", "The current is shared between the spins by Ziman's formula, as if only phonons scattered, and no collision flipped a spin.", "Magnons and disorder of the spins are left out. They add to the resistivity and mix the two spins' currents, the more so the nearer the ordering temperature is, which isn't calculated here.", "A magnet's phonons are interpolated plainly, with no correction from the mesh for the Fermi surface, which can put λ a fifth or more off.", "These numbers are for spins that are held in order, which can itself make directions differ. If the real crystal orders only below 300 K, or not at all, then at 300 K its current isn't polarised, and any disordered moments may scatter more than the phonons do.", "It's in PBEsol since the DFT code's linear response in r²SCAN doesn't take magnets.", "The remaining notes are on the crystal's structure and ground state.", "Without a U, r²SCAN can turn an insulating oxide or halide with moments into a metal.", "r²SCAN can give a metal moments that are too large, or that the real one lacks, and can choose the wrong order."], "caution": "Some of these results are doubtful; see the notes after them.", "values": {"resistivity_300K_microohm_cm": 84, "current_weighted_mean_free_path_300K_nm": 4.3, "currents_spin_polarisation_towards_the_majority_percent": 100, "carriers_by_spin": {"majority": {"plasma_energy_eV": 2.1, "states_at_fermi_level_per_eV_per_atom": 0.29, "electron_phonon_coupling_lambda": 0.58, "transport_electron_phonon_coupling": 0.53}, "minority": {"has_next_to_no_states_at_fermi_level": true}}}, "measured": ["The measured Curie temperature is 386.5 K, from Arrott plots of the magnetisation, on an epitaxial film (Yang et al., Physical Review B, 2001).", "Measured: resistivity 250 μΩ cm (single crystal, 300 K, dc resistivity).", "Measured: resistivity 200 μΩ cm (rutile).", "Measured: resistivity 300 μΩ cm (300 K)."], "structure": {"cell": {"a": 4.403, "c": 2.913}, "sites": [["Cr", "2a", 0, 0, 0], ["O", "4f", 0.3027, 0.3027, 0]], "relaxed_in": "r²SCAN", "starting_structure": "a measured one from the Crystallography Open Database"}, "ground_state": {"method": "r²SCAN", "program": "dft", "energy_above_hull_meV_per_atom": 0, "magnetic_order": "ferromagnetic"}, "notes_on_the_results": {"notes": ["The values aren't for the structure given, but for the one to which it relaxes again in PBEsol, where its volume is 1.3% smaller. The moments within its atoms' spheres are 13% below the ground state's, and its net moment is 2.00 μB per formula unit, against the ground state's 2.00.", "Any mean free path isn't scaled to the converged plasma energies, and its convergence wasn't checked. With an eighth of the points on the mesh for the Fermi surface, the resistivity differs by 4%. For a spin that carries much of the current, the density of states on the mesh for the Fermi surface is 5% above the converged one, so λ is probably about as much too high. The phonons' own mesh wasn't refined. At q = (0.5, 0, 0), q = (0.5, 0, 0.5), q = (0.5, 0.5, 0) and q = (0.5, 0.5, 0.5) in the reciprocal axes of the cell that is given, where a distortion would double the primitive cell, the phonons are merely interpolated, so an instability there could be missed."]}, "run_times": {"this_property": ["PBEsol single point, 2 runs (6 atoms, spin-polarised): 6 s (144 k-points) and 7 s (1,536 k-points) on 4 vCPUs (AMD EPYC).", "PBEsol relaxation (6 atoms, 648 k-points, spin-polarised, 7 steps): 13 s on 4 vCPUs (AMD EPYC).", "PBEsol DFPT electron–phonon coupling with its ground state and Boltzmann resistivity (6 atoms, 972 k-points, 36-point q-mesh, 18,432-point fine k- and q-mesh, spin-polarised): 11 min on 60 vCPUs (Intel Xeon).", "Together these used 11 vCPU-hours."]}}